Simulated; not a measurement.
{"formula": "K2MnPO3F4", "space_group": "P2_1/c", "property": "orbital make-up of the electronic states", "method": {"name": "r²SCAN+U (U = 1.7 eV on Mn), with Löwdin's projections of the states", "program": "our DFT code", "known_error": "In our tests on eleven compounds of Cr to Ni, VASP's U, which acts on other orbitals than our DFT code's, gave the d states 1 to 9 points more of the valence edge, in one made the lowest empty state another band's, and moved the d states' centre up by up to 0.4 eV and the anion's p down by up to 0.6 in the five where those were compared, while another choice of orbitals often changes a share by 10 to 60% of itself."}, "notes": ["Our DFT code projects the states on free atoms' orbitals, made orthogonal by Löwdin's method, and our own script averages over energy, so counts and shares are approximate.", "A shell's centre is the mean energy of the middle 80% of its filled states, over all its element's atoms, and its marks are the means around their 10% and 90% points. Its count includes its share of the bonds, so a formally empty shell has one too.", "What a shell has below the lowest energy that is counted, as in the 2s bands of N, O and F, is left out, so its count can be short.", "Energies are from the valence-band top, and states are counted down to −12 eV, or −17 for K 3p. A shell may have gaps between its marks, so its centre is a mean and needn't be a level. Weight in a distant band can pull a mark far out, and the centre too.", "The U lowers the filled states of the shell that it acts on and raises the empty ones, so these figures depend on its size.", "The shares of the highest filled and the lowest empty state are means over any states that are degenerate with them. Those within 0.3 eV can differ, since a flatter band nearby can outweigh that state.", "The rest of the states lies in shells that aren't named, such as most elements' outer s, or in no orbital, as between the atoms. Most metals' empty p shells aren't projected on, so their neighbours' counts and shares take in part of that weight.", "The remaining notes are on the crystal's structure and ground state.", "In our tests on five chlorides and bromides, the gap in r²SCAN with a U was up to 1.5 eV too narrow. We have tested no fluoride, whose gap may be several eV too narrow.", "r²SCAN+U can choose the wrong magnetic order, or give one to a crystal that really has none."], "caution": "The crystal's structure or ground state is in some doubt; see the notes after the results.", "values": {"filled_shells": {"K 3p": {"electrons_per_atom": 6.0, "centre_eV": -11.62, "lower_mark_eV": -11.7, "upper_mark_eV": -11.5}, "Mn 3d": {"electrons_per_atom": 4.8, "centre_eV": -3.52, "lower_mark_eV": -5.6, "upper_mark_eV": -0.7}, "P 3p": {"electrons_per_atom": 1.1, "centre_eV": -5.65, "lower_mark_eV": -7.9, "upper_mark_eV": -2.6}, "O 2p": {"electrons_per_atom": 5.1, "centre_eV": -3.26, "lower_mark_eV": -6.7, "upper_mark_eV": -1.3}, "F 2p": {"electrons_per_atom": 5.7, "centre_eV": -3.94, "lower_mark_eV": -6.6, "upper_mark_eV": -2.3}}, "shares_within_0.3_eV_of_the_valence_band_top_percent": {"Mn 3d": 49, "F 2p": 31, "O 2p": 16, "the rest": 4}, "shares_within_0.3_eV_of_the_conduction_band_bottom_percent": {"Mn 3d": 61, "F 2p": 20, "O 2p": 12, "P 3p": 1, "the rest": 6}, "shares_of_the_highest_filled_state_percent": {"Mn 3d": 48, "F 2p": 32, "O 2p": 16, "the rest": 3}, "shares_of_the_lowest_empty_state_percent": {"Mn 3d": 62, "F 2p": 21, "O 2p": 11, "P 3p": 1, "the rest": 6}}, "structure": {"cell": {"a": 6.78, "b": 7.499, "c": 13.894, "beta": 104.52}, "sites": [["K", "4e", 0.1038, 0.3405, 0.2538], ["K", "4e", 0.4897, 0.251, 0.558], ["Mn", "2a", 0, 0, 0], ["Mn", "2c", 0, 0, 0.5], ["P", "4e", 0.2911, 0.7393, 0.154], ["O", "4e", 0.1468, 0.6026, 0.6259], ["O", "4e", 0.2675, 0.5997, 0.0715], ["O", "4e", 0.3015, 0.6721, 0.2557], ["F", "4e", 0.1134, 0.0558, 0.3964], ["F", "4e", 0.0943, 0.254, 0.0667], ["F", "4e", 0.2332, 0.5026, 0.4546], ["F", "4e", 0.4917, 0.1809, 0.8463]], "relaxed_in": "r²SCAN+U (U = 1.7 eV on Mn)", "starting_structure": "a measured one from the Crystallography Open Database"}, "ground_state": {"method": "r²SCAN+U", "program": "our DFT code", "energy_above_hull_meV_per_atom": 0, "magnetic_order": "antiferromagnetic"}, "notes_on_the_results": {"notes": ["The highest energy at which K 3p holds most of the states is −11.48 eV, and the next band begins 2.15 eV above that.", "The remaining notes are on the crystal's structure and ground state.", "The crystal's relaxation moved far from the starting structure.", "The electrons with a U may settle in several states, and this is the lowest that a search found in this cell."]}, "run_times": {"this_property": ["Our DFT code, r²SCAN+U single point with density of states (44 atoms, 48 k-points, 360-point k-mesh for the density of states, spin-polarised): 10 min on 16 vCPUs (Intel Xeon)."]}}